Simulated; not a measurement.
{"step": "Rh(EtCp)(CO)2* → Rh(EtCp)(CO)* + CO*", "covered_by": "H*, 16 in the cell, or 10.2 a nm²", "abbreviations": {"EtCp": "ethylcyclopentadienyl, C7H9"}, "face": "Rh(111)", "about": "Part of a network of reactions for the thermal atomic layer deposition of Rh on itself. The slab was cut from the crystal at rev-vdW-DF2's lattice (a = 3.811 Å), and is 6.6 Å thick, with its lowest 50% of atoms held. In rev-vdW-DF2's tests of this slab with Cl, CO and an adatom, a finer k-mesh than the energies' moved an energy of adsorption by up to 0.01 eV (0.6%), a wider cell (where the site was the same) by 0.04 eV (2.1%), and more held layers by 0.06 eV (3.0%), where the percentages are of those energies' mean size. The clean slab has no moment in rev-vdW-DF2, but r²SCAN+rVV10 has a magnetic state that is 3 meV an atom lower, which isn't used.", "method": "Plane-wave PAW DFT in our DFT code. rev-vdW-DF2 made the structures and vibrations, from starts that learned potentials proposed, and r²SCAN+rVV10, optB88-vdW and RPBE are single points on those structures. optB88-vdW is close kin to rev-vdW-DF2, so their agreement shows little. RPBE has no dispersion, so it binds large fragments too weakly, to the slab and to each other. A star marks what is adsorbed. Energies are electronic, with no zero-point energy unless they say so. PET-MAD ran with D3 dispersion. The slab is Rh100, with its lowest 50 atoms held, in a cell of 1.57 nm² by 25 Å, with a dipole correction. Its k-mesh is 2×2 shifted for structures and 3×3 for energies, which are extrapolated from a Gaussian smearing of 0.2 eV. Each energy had a search for lower electronic states. rev-vdW-DF2's also tested for a magnet, and the other methods have spin only where it found one. In a bond or a structure the slab's atoms are marked (s) and the layer's (l), and z is from the slab's highest atom under the layer alone. Atoms count as bonded within 1.22 times the sum of their covalent radii plus 0.1 Å, and hollows of different stacking aren't told apart. Wavenumbers are with the slab held still, so by the reduced mass the stretch of a bond to one of its atoms is too low, by up to about half where that atom is much the lighter. The layer is held still too, so the stretch of a heavy atom's bond to one of its light atoms can be several times too low. The layer's copies are spectators, and whatever the equation names is added to them. Every structure has that same count, which stay whole on the slab but are arranged anew, and its energy is taken against the layer alone, as its own search arranged it, which needn't be the lowest way. What is added can squeeze the spectators into the rest of a small cell, which can cost more than on a wide face at this coverage. Only a metal atom that is added, bare or in a complex, may bond to spectators, and not if one of its ligands is their like. Any other bond to one counts as another species, and so as another step. Whether such a layer would form, or last at a process's temperature, isn't tested here. Each reactant and product is at its lowest found, in a cell of its own with the whole layer. But Rh(EtCp)(CO)2* was sought by landing the free molecule, so a lower form may lie behind a barrier. A path may pass through such a form, and the values still count from the given one.", "the_layer_alone_in_rev-vdW-DF2": {"copies_by_their_bonds": {"H to 3 Rh": 16}}, "search": "The learned potential PET-MAD began 18 scans and 40 guesses with the bonds half made, tried tops in 64 further arrangements of the spectators, and refined the lowest. DFT tried 3 of its lowest paths, and a lower one may exist. Moves between sites, of the spectators too, are taken to be faster than the step.", "known_errors": ["Against 15 barriers of small molecules on Ru, Rh, Ir and NiAl, derived from measurements (three are those of functionals that match molecular beams, one of them RPBE), the mean absolute error was 0.41 eV (46% of the mean size) in rev-vdW-DF2, 0.50 (55%) in r²SCAN+rVV10, 0.35 (39%) in optB88-vdW and 0.16 (18%) in RPBE. On average rev-vdW-DF2 put the 7 from the gas 0.56 eV (77%) too low, the 5 splittings on the surface 0.29 eV (31%) too low and the 3 recombinations 0.28 eV (22%) too high. In rev-vdW-DF2, 29 differences between them of over 0.2 eV (0.87 on average) were 58% off, and 86% had the right sign. So rev-vdW-DF2 missed our pass mark (0.2 eV and 25%, with differences under 50% off and 85% right in sign). RPBE met it. Trends between faces are barely tested. No measured case had a halogen, a precursor or a large ligand, or was on Mo or a silicide.", "In all 26 whole reactions that were checked against tabulated enthalpies (of metal halides, carbonyls and RuO₄), all four methods put the way from the gaseous precursor to the film too far uphill, by a mean 1.6 to 1.9 eV a molecule (47% to 57% of the mean size). Their spread doesn't show this error, and how it's shared among the steps is unknown.", "That check is of clean faces. Among spectators only two values were checked, water's binding among O on Ru and CO's barrier to burning among O on Rh (with 0.44 of a layer, against the measured 0.5), and the mean absolute error was 0.18 eV (20% of the mean size) in rev-vdW-DF2, 0.33 (37%) in r²SCAN+rVV10, 0.18 (21%) in optB88-vdW and 0.27 (30%) in RPBE. These are too few for a pass.", "A lower arrangement may exist. A fragment that is no step's reactant has seldom had such a start.", "Of 161 random states and tops on covered faces, a search twice as long from another seed found one lower by over 0.1 eV for 29 (18%), by 1.12 eV at most, and only a higher one for 25. It found one for 1 of the 2 that had none.", "In 14 random cases with no spin in the narrower cells, VASP's r²SCAN+rVV10 gave the saddles' heights over their two ends within 0.008 eV of this program's on average (1.0% of their mean size), and 0.04 eV at worst."], "outcome": "The top is a saddle that was converged on DFT's forces, with a negative curvature along its mode. DFT relaxations from its two sides gave the structures before and after it. Those could stop at 0.05 eV/Å, so either may be a shelf and no true minimum.", "top_above_the_reactants_eV": {"covered": {"rev-vdW-DF2": 0.02, "r²SCAN+rVV10": 0.0, "optB88-vdW": 0.0, "RPBE": 0.08, "range": "0.08 eV, of values near zero (0.02 eV without RPBE)"}, "clean": {"rev-vdW-DF2": 0.04, "r²SCAN+rVV10": 0.02, "optB88-vdW": 0.04, "RPBE": 0.1}}, "top_above_the_free_molecule_eV": {"covered": {"rev-vdW-DF2": -3.09, "r²SCAN+rVV10": -3.62, "optB88-vdW": -3.14, "RPBE": -1.01, "range": "2.61 eV, 96% of their mean size (0.53 eV without RPBE)", "signs": "agree"}, "clean": {"rev-vdW-DF2": -3.33, "r²SCAN+rVV10": -3.87, "optB88-vdW": -3.37, "RPBE": -1.25}}, "rise_of_the_top_from_the_clean_face_eV": {"rev-vdW-DF2": 0.24, "r²SCAN+rVV10": 0.25, "optB88-vdW": 0.24, "RPBE": 0.24, "range": "0.01 eV, 4% of their mean size (0.01 eV without RPBE)", "signs": "agree"}, "entrance": "PET-MAD pressed the molecule through the layer onto the slab and lifted it off in several ways, and DFT relaxed only the highest point of the lowest one or two, with the height of its centre held and springs that keep its bonds from stretching far, which can raise it. A point whose layer then moved by over 0.8 Å is passed over, so the easiest way in may be lower. It lay 3.0 Å from the slab, and at -0.48 eV against the free molecule in rev-vdW-DF2. So no clear barrier over the gas was seen, but the potential may hide one further in.", "rates": {"about": "By transition-state theory, at kT/h over the highest in free energy of the top and the two sides, with no tunnelling, diffusion or count of equivalent paths. Where two fragments meet, a constant is per site, and is to be multiplied by both coverages. The adsorbate's atoms vibrate harmonically on a rigid slab, with imaginary modes and those under 50 cm⁻¹ raised to that, which understates the entropy of what is loosely bound. They leave out the layer's own vibrations and the entropy of its arrangements. The products apart have no energy here, so no rise to them is counted.", "°C": [200, 300, 400], "forward": {"rev-vdW-DF2_zero_point_change_to_the_top_eV": -0.02, "rev-vdW-DF2_prefactor_over_the_top_at_300_°C_per_s": "8.7e+12", "log10_rate_constant_per_s": {"rev-vdW-DF2": [12.9, 12.9, 12.9], "r²SCAN+rVV10": [13.0, 13.1, 13.1], "optB88-vdW": [13.0, 13.0, 13.0], "RPBE": [12.2, 12.4, 12.5], "range": [0.8, 0.7, 0.6], "range_without_RPBE": [0.1, 0.2, 0.2]}}, "from_the_gas": {"about": "Of an ideal gas that is trapped at every collision, and then either leaves or takes this step, on 15 sites a nm². It assumes a free way to where the path begins, which may be a ready hole in the layer, so the real chance may be orders of magnitude lower.", "collisions_per_site_and_s_at_10_Pa": [5100.0, 4600.0, 4300.0], "log10_chance_per_collision_if_the_way_in_is_free": {"rev-vdW-DF2": [0.0, 0.0, 0.0], "r²SCAN+rVV10": [0.0, 0.0, 0.0], "optB88-vdW": [0.0, 0.0, 0.0], "RPBE": [0.0, 0.0, 0.0], "range": [0.0, 0.0, 0.0], "range_without_RPBE": [0.0, 0.0, 0.0]}}}, "in_rev-vdW-DF2": {"apart": {"Rh(EtCp)(CO)2*": "Rh to 3 Rh; C to 1 Rh (×2)"}, "along_the_path": {"before": {"eV_against_the_top_on_the_structures_mesh": -0.06, "parting_Rh1–C20_Å": 2.1, "bonded": "Rh to 3 Rh; C to 1 Rh (×2)"}, "top": {"eV_against_the_top_on_the_structures_mesh": 0.0, "parting_Rh1–C20_Å": 2.54, "bonded": "Rh to 3 Rh; C to 1 Rh (×2)"}, "after": {"eV_against_the_top_on_the_structures_mesh": -0.41, "parting_Rh1–C20_Å": 3.73, "bonded": "Rh to 3 Rh; C to 1 Rh; C to 3 Rh"}}, "at_the_top": {"bonds_to_the_slab_Å": {"Rh1–Rh(s)": [2.56, 2.69, 2.83], "C18–Rh(s)": [1.95], "C20–Rh(s)": [1.85]}, "own_bonds_Å": {"C2–C6": 1.53, "Rh1–C9": 2.26, "C6–C9": 1.5, "Rh1–C10": 2.27, "C9–C10": 1.45, "Rh1–C12": 2.24, "C10–C12": 1.41, "Rh1–C14": 2.2, "C12–C14": 1.44, "Rh1–C16": 2.25, "C9–C16": 1.43, "C14–C16": 1.43, "Rh1–C18": 2.05, "C18–O19": 1.18, "Rh1–C20": 2.54, "C20–O21": 1.17}, "bader_charge_e": 0.04, "bader_charges_e": {"Rh1": 0.4, "C2": 0.03, "C6": 0.06, "C9": -0.07, "C10": -0.07, "C12": -0.06, "C14": -0.08, "C16": -0.08, "C18": 0.83, "O19": -1.1, "C20": 0.9, "O21": -1.12}, "work_function_eV": {"the_layer_alone": 5.46, "with_it": 4.63}, "wavenumbers_cm-1": "100i 32 50 55 57 68 69 92 121 146 165 207 213 235 263 286 328 347 374 406 411 425 454 490 542 586 640 770 801 803 817 863 880 907 961 1013 1025 1031 1042 1048 1195 1221 1249 1292 1327 1348 1362 1400 1415 1440 1444 1457 1792 1896 2842 2945 2979 3014 3021 3111 3137 3146 3158", "to_the_nearest_spectators_Å": ["H15–H(l) 2.48", "H7–H(l) 2.51", "H17–H(l) 2.86"], "structure_Å": "Rh1 0.00 0.00 2.19; C2 -0.99 -4.06 4.26; H3 -1.01 -3.83 5.33; H4 -0.65 -5.10 4.13; H5 -2.02 -4.00 3.87; C6 -0.06 -3.11 3.50; H7 -0.08 -3.40 2.42; H8 0.98 -3.22 3.84; C9 -0.49 -1.68 3.62; C10 0.18 -0.63 4.36; H11 1.14 -0.73 4.86; C12 -0.60 0.54 4.28; H13 -0.34 1.52 4.69; C14 -1.76 0.26 3.48; H15 -2.56 0.95 3.24; C16 -1.71 -1.13 3.12; H17 -2.46 -1.67 2.54; C18 0.77 1.89 2.02; O19 1.12 2.69 2.81; C20 2.34 -0.95 1.98; O21 2.89 -1.18 2.99; Rh(s) -0.83 -0.79 -0.11; Rh(s) 1.87 -0.76 0.20; Rh(s) 0.54 1.61 0.10; H(l) -3.47 0.78 0.94; H(l) 1.89 -3.86 0.93; H(l) -4.83 -1.54 0.95"}}, "doubts": ["Some of these results are doubtful; see the notes after them."], "notes_on_the_results": {"doubts": ["On PET-MAD 13 of 112 starts of Rh(EtCp)(CO)2* on the clean face broke up, so it may split as it lands. Its state is only the lowest that stayed whole."]}, "run_times": ["a search for a fragment's layers with the learned potential PET-MAD (137 atoms): 1,607 s on 16 vCPUs (AMD EPYC).", "anneals by molecular dynamics, and relaxations with a learned potential, and not DFT (116 atoms): 69 s on one shared H100.", "relaxations with a learned potential, and not DFT (116 atoms): 1 s on one shared H100.", "rev-vdW-DF2 relaxation of a slab in our DFT code, 4 runs (116 atoms): 57 to 90 s each on 16 vCPUs (AMD EPYC).", "rev-vdW-DF2 single point on a slab in our DFT code, with a search for lower electronic states, 4 runs (116 to 137 atoms): 55 to 1,040 s each on 16 vCPUs (AMD EPYC).", "a search for a fragment's poses with the learned potential PET-MAD (121 atoms): 2,122 s on 16 vCPUs (AMD EPYC).", "a search for a step's saddles with the learned potential PET-MAD, 2 runs (121 to 137 atoms): 798 to 2,049 s each on 16 vCPUs (AMD EPYC).", "a search for a fragment's poses among spectators with the learned potential PET-MAD (137 atoms): 1,742 s on 16 vCPUs (Intel Xeon).", "rev-vdW-DF2 search for a saddle and its ends in our DFT code, with the learned potential PET-MAD choosing the steps (137 atoms): 4,424 s on 16 vCPUs (Intel Xeon).", "r²SCAN+rVV10 single point on a slab in our DFT code, with a search for lower electronic states, 2 runs (116 to 137 atoms): 367 to 700 s each on 16 vCPUs (AMD EPYC, Intel Xeon).", "optB88-vdW single point on a slab in our DFT code, with a search for lower electronic states, 2 runs (116 to 137 atoms): 78 to 126 s each on 16 vCPUs (AMD EPYC).", "RPBE single point on a slab in our DFT code, with a search for lower electronic states, 2 runs (116 to 137 atoms): 70 to 163 s each on 16 vCPUs (AMD EPYC, Intel Xeon).", "rev-vdW-DF2 force constants of an adsorbate by finite differences in our DFT code, 4 runs (137 atoms): 1,362 to 2,058 s each on 16 vCPUs (AMD EPYC, Intel Xeon)."]}